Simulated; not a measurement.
{"material": "Pnnm PtGe₂(110) on I4₁/amd Sn(101)", "family": "joints between two conductors", "design": {"substrate": "Sn", "film": "PtGe2", "fit": 1}, "method": "One abrupt interface between two stoichiometric slabs in vacuum, at 0 K, with the film strained to the substrate. Each crystal was relaxed beforehand in r²SCAN+rVV10 in VASP. The learned potential PET-MAD ranked its faces and endings, and with D3 chose the arrangement, and but for a ferromagnet set the film's thinning and inner displacements and each slab's far face, which DFT holds as they are. r²SCAN+rVV10 in our DFT code (PAW, 480 eV, dipole correction) relaxed up to 6 Å on each side of the interface, and the same atoms of each slab alone, for up to three pairs of endings. The values are those of the pair with the highest work of separation less what its two cuts cost in the potential.", "check_against_measurements": {"summary": "The works were compared with published values for 30 pairs. The 6 pairs of solid elements, whose values rest on estimated surface energies, were 0.27 J/m² off (root mean square), but the 24 of a metal on a carbide, nitride or boride, mostly measured as liquid drops and then raised by 28% (the median by which the solid metals' calculated surface energies exceed their liquids' measured surface tensions), were 1.3 J/m² too high on average, and their differences hardly beat predicting none (1.15 against 1.26 J/m²). The work functions of 41 faces, nearly all of elements, were 0.31 eV off, and 0.11 eV too low on average. Works between other compounds, and the distance, are unchecked. About a fifth of the library was added after this comparison: most of its magnets, ordered alloys and semimetals, every crystal of over 24 atoms, and those with Pr, Nd or a noble gas.", "properties": {"work of separation": {"bar": "missed, with an error in a change of 1.18 J/m², against a bar of 0.45 and 1.44 for predicting no change", "least_change_taken_as_resolved": "1.45 J/m²"}, "contact potential": {"bar": "missed, with an error in a change of 0.41 eV, against a bar of 0.30 and 0.82 for predicting no change", "least_change_taken_as_resolved": "0.45 eV"}}}, "warnings": ["Nothing tests whether the two crystals would react, or whether this interface could be grown. Other faces, endings or oxygen contents can give very different values."], "caution": "Some of these results are doubtful; see the notes after them.", "substrate": {"formula": "Sn", "space_group": "I4_1/amd", "lattice_lengths_A": [5.836, 5.836, 3.185], "face": "(101)", "cells_in_the_ending": 1, "outer_planes_before_relaxing": "Sn, Sn at 0.7 Å, Sn at 2.8 Å", "bare_work_function_eV": 4.19}, "film": {"formula": "PtGe2", "space_group": "Pnnm", "lattice_lengths_A": [5.759, 6.216, 2.939], "face": "(110)", "cells_in_the_ending": 1, "outer_planes_before_relaxing": "Ge, Ge at 1.1 Å, Pt₂ at 1.9 Å, Ge at 2.8 Å", "bare_work_function_eV": 4.42}, "fit": "3 cells of PtGe₂(110) on 4 of Sn(101), with [001] along [1-1-1], in 77.6 Å² and 94 atoms; the film is strained by +4.5% and −0.5% in the plane and −0.8% along its normal", "values": {"work_of_separation_J_per_m2": 1.29, "shortest_distance_across_A": 2.72, "contact_potential_eV": 0.23}, "standard_errors": {}, "definitions": {"work_of_separation_J_per_m2": "The energy to part the interface into two relaxed slabs, with the film still strained.", "shortest_distance_across_A": "The shortest distance between an atom of the substrate and one of the film.", "contact_potential_eV": "The film's work function less the substrate's, on the bare faces that join."}, "search": ["the learned potential PET-MAD, with D3's dispersion, relaxed 32 placings, and has a work of separation of 1.29 J/m² for this one", "Sn ends, before relaxing and in one cell of its face, in Sn, Sn at 0.7 Å, Sn at 2.8 Å", "PtGe₂ ends, before relaxing and in one cell of its face, in Ge, Ge at 1.1 Å, Pt₂ at 1.9 Å, Ge at 2.8 Å"], "other_endings": [], "bonding": "shortest distance across 2.72 Å (Ge–Sn, the film's atom first); contacts within 1.17 times their covalent radii and 0.7 Å of both atoms' shortest: Ge–Sn 11.6 per nm² at 2.72–2.99 Å, Pt–Sn 2.6 per nm² at 2.72–2.73 Å", "structure": {"cell_A": [[-8.847, 0.0, 0.0], [3.277, -8.773, 0.0], [0.0, 0.0, 38.4]], "symbols": "Sn Sn Sn Sn Sn Sn Sn Sn Sn Sn Sn Sn Sn Sn Sn Sn Sn Sn Sn Sn Sn Sn Sn Sn Sn Sn Sn Sn Sn Sn Sn Sn Sn Sn Sn Sn Sn Sn Sn Sn Ge Ge Pt Pt Ge Ge Ge Ge Pt Pt Ge Ge Ge Ge Pt Pt Ge Ge Ge Ge Pt Pt Ge Ge Ge Ge Pt Pt Ge Ge Ge Ge Pt Pt Ge Ge Ge Ge Pt Pt Ge Ge Ge Ge Pt Pt Ge Ge Ge Ge Pt Pt Ge Ge", "substrate_atoms": 40, "positions_from_the_learned_potential_A": [[-0.46, -0.41, 6.77], [-3.28, -2.88, 7.38], [-1.58, -1.39, 9.44], [-4.36, -3.82, 10.1], [-2.7, -2.37, 12.23], [-0.49, -0.43, 12.93], [-3.91, -3.38, 15.12], [-1.67, -1.51, 15.58], [-4.92, -4.3, 17.81], [-2.57, -3.43, 19.48], [-5.46, -4.8, 6.77], [0.57, -7.27, 7.38], [-6.58, -5.77, 9.44], [-0.51, -8.21, 10.1], [1.15, -6.76, 12.23], [-5.49, -4.82, 12.93], [-0.02, -7.78, 15.07], [-6.65, -5.86, 15.75], [-1.37, -8.71, 17.78], [0.89, -6.8, 18.66], [-4.89, -0.41, 6.77], [-7.7, -2.88, 7.38], [-6.0, -1.39, 9.44], [0.07, -3.82, 10.1], [-7.13, -2.37, 12.23], [-4.92, -0.43, 12.93], [0.64, -3.35, 15.04], [-6.09, -1.4, 15.66], [-0.49, -4.29, 17.61], [-7.19, -3.43, 19.53], [-1.04, -4.8, 6.77], [-3.85, -7.27, 7.38], [-2.15, -5.77, 9.44], [-4.93, -8.21, 10.1], [-3.28, -6.76, 12.23], [-1.06, -4.82, 12.93], [-4.4, -7.72, 14.95], [-2.19, -5.82, 15.7], [2.99, -8.67, 17.64], [-3.56, -6.87, 18.42], [1.29, -7.86, 31.63], [-3.28, -3.34, 30.89], [1.18, -5.33, 30.22], [-3.4, -0.91, 30.22], [-0.25, -7.22, 29.32], [-1.94, -1.65, 28.33], [-1.84, -4.14, 28.01], [-0.25, -7.35, 26.83], [-2.01, -0.53, 26.08], [-0.37, -4.91, 26.08], [-3.42, -2.49, 25.26], [1.09, -5.66, 24.14], [1.22, -8.17, 23.83], [-3.45, -2.56, 22.75], [-1.97, -4.52, 21.88], [-3.56, -0.12, 21.93], [-0.41, -6.45, 21.18], [-2.09, -0.78, 19.93], [-1.66, -7.86, 31.63], [-6.23, -3.34, 30.89], [-1.76, -5.33, 30.22], [-6.35, -0.91, 30.22], [-3.2, -7.22, 29.32], [-4.88, -1.65, 28.33], [-4.79, -4.14, 28.01], [-3.2, -7.35, 26.83], [-4.96, -0.53, 26.08], [-3.32, -4.91, 26.08], [-6.38, -2.49, 25.27], [-1.84, -5.63, 24.12], [-1.75, -8.16, 23.85], [-6.37, -2.56, 22.77], [-4.88, -4.52, 21.96], [-6.49, -0.11, 21.94], [-3.39, -6.5, 21.11], [-5.01, -1.34, 20.18], [-4.61, -7.86, 31.63], [-0.33, -3.34, 30.89], [-4.71, -5.33, 30.22], [-0.45, -0.91, 30.22], [-6.15, -7.22, 29.32], [-7.83, -1.65, 28.33], [1.11, -4.14, 28.01], [2.7, -7.35, 26.83], [-7.91, -0.53, 26.08], [-6.27, -4.91, 26.08], [-0.48, -2.49, 25.2], [-4.8, -5.67, 24.15], [-4.72, -8.19, 23.83], [-0.5, -2.59, 22.67], [1.08, -4.51, 21.94], [-0.6, -0.15, 21.89], [-6.29, -6.48, 21.07], [-7.95, -0.84, 19.97]], "relaxed_positions_A": [[-0.46, -0.41, 6.77], [-3.28, -2.88, 7.38], [-1.58, -1.39, 9.44], [-4.36, -3.82, 10.1], [-2.7, -2.37, 12.23], [-0.49, -0.43, 12.93], [-3.8, -3.37, 15.01], [-1.6, -1.49, 15.6], [-4.86, -4.29, 17.72], [-2.55, -3.36, 19.39], [-5.46, -4.8, 6.77], [0.57, -7.27, 7.38], [-6.58, -5.77, 9.44], [-0.51, -8.21, 10.1], [1.15, -6.76, 12.23], [-5.49, -4.82, 12.93], [0.03, -7.78, 15.04], [-6.56, -5.89, 15.71], [-1.3, -8.77, 17.76], [0.96, -6.79, 18.6], [-4.89, -0.41, 6.77], [-7.7, -2.88, 7.38], [-6.0, -1.39, 9.44], [0.07, -3.82, 10.1], [-7.13, -2.37, 12.23], [-4.92, -0.43, 12.93], [0.7, -3.36, 15.04], [-6.02, -1.44, 15.67], [-0.48, -4.33, 17.61], [-7.08, -3.42, 19.47], [-1.04, -4.8, 6.77], [-3.85, -7.27, 7.38], [-2.15, -5.77, 9.44], [-4.93, -8.21, 10.1], [-3.28, -6.76, 12.23], [-1.06, -4.82, 12.93], [-4.35, -7.74, 14.9], [-2.15, -5.84, 15.66], [3.15, -8.66, 17.63], [-3.44, -6.85, 18.39], [1.29, -7.8, 31.56], [-3.29, -3.29, 30.82], [1.18, -5.28, 30.15], [-3.4, -0.86, 30.16], [-0.26, -7.17, 29.26], [-1.94, -1.59, 28.26], [-1.84, -4.09, 27.94], [-0.26, -7.3, 26.76], [-2.01, -0.48, 26.01], [-0.38, -4.86, 26.01], [-3.43, -2.43, 25.19], [1.09, -5.62, 24.1], [1.2, -8.14, 23.78], [-3.46, -2.54, 22.7], [-2.01, -4.46, 21.82], [-3.57, -0.09, 21.87], [-0.41, -6.42, 21.13], [-2.11, -0.7, 19.81], [-1.66, -7.8, 31.56], [-6.24, -3.29, 30.82], [-1.77, -5.28, 30.15], [-6.35, -0.86, 30.16], [-3.21, -7.17, 29.26], [-4.89, -1.59, 28.26], [-4.79, -4.09, 27.94], [-3.2, -7.3, 26.76], [-4.96, -0.48, 26.01], [-3.33, -4.86, 26.01], [-6.39, -2.43, 25.2], [-1.85, -5.58, 24.07], [-1.76, -8.12, 23.78], [-6.4, -2.54, 22.71], [-4.88, -4.51, 21.91], [-6.49, -0.09, 21.86], [-3.38, -6.47, 21.08], [-5.0, -1.39, 20.17], [-4.61, -7.8, 31.56], [-0.34, -3.29, 30.82], [-4.72, -5.28, 30.15], [-0.45, -0.86, 30.16], [-6.16, -7.17, 29.26], [-7.84, -1.59, 28.26], [1.1, -4.09, 27.94], [2.69, -7.3, 26.76], [-7.91, -0.48, 26.01], [-6.28, -4.86, 26.01], [-0.49, -2.43, 25.14], [-4.81, -5.65, 24.11], [-4.73, -8.18, 23.74], [-0.51, -2.57, 22.62], [1.08, -4.5, 21.88], [-0.66, -0.14, 21.83], [-6.34, -6.46, 21.03], [-8.0, -0.9, 19.99]], "largest_force_eV_per_A": 0.032}, "notes_on_the_results": {"warnings": ["The interface has rearranged, moving an atom of Sn in Sn by 1.4 Å. The work includes that, and another search could end elsewhere."]}, "run_times": ["structure search with the learned potential PET-MAD and D3 (94 atoms): 239 s on 16 vCPUs (AMD EPYC).", "r²SCAN+rVV10 relaxation of a slab in our DFT code, 3 runs (40 to 94 atoms): 57 to 151 s each on 16 vCPUs (AMD EPYC, Intel Xeon).", "r²SCAN+rVV10 single point of a slab in our DFT code, 3 runs (40 to 94 atoms): 47 to 225 s each on 16 vCPUs (AMD EPYC, Intel Xeon)."]}